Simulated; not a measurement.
{"formula": "Ca2CuFeO3Se", "space_group": "P4/nmm", "property": "surface energy and band edges", "of": {"face": "(1 0 0)", "termination": "Ca2CuFeO3Se, with Ca2CuFeO3Se at 1.92 Å beneath it as cut"}, "method": {"name": "r²SCAN on a slab, with HSE06 for the band edges that are marked so", "program": "dft"}, "notes": ["The cut breaks 13.6 Ca–O (2.42 to 2.74 Å), 6.8 Ca–Se (3.08 Å), 3.4 Cu–Se (2.49 Å) and 3.4 Fe–O (1.95 Å) bonds per nm², besides 3.4 Cu–Cu (2.71 Å) contacts, for the two new faces together.", "The slab is bare and stoichiometric. A learned potential (PET-OMat) chose its cut and starting positions, from which r²SCAN relaxed it, with its middle held.", "The remaining notes are on the crystal's structure and ground state.", "r²SCAN can choose the wrong magnetic order, or give one to a crystal that really has none."], "caution": "Some of these results are doubtful; see the notes after them.", "structure": {"origin_choice": 2, "cell": {"a": 3.835, "c": 15.341}, "sites": [["Ca", "2c", 0.25, 0.25, 0.199], ["Ca", "2c", 0.25, 0.25, 0.4158], ["Cu", "2a", 0.75, 0.25, 0], ["Fe", "2c", 0.25, 0.25, 0.6836], ["O", "2c", 0.25, 0.25, 0.5608], ["O", "4f", 0.75, 0.25, 0.2947], ["Se", "2c", 0.25, 0.25, 0.896]], "relaxed_in": "r²SCAN", "starting_structure": "a calculated one from the Open Quantum Materials Database", "slab": {"atoms": 160, "thickness_A": 19.2, "surface_cell": {"a": 7.67, "b": 15.34, "gamma": 90.0}}}, "values": {"surface_energy_J_per_m2": null, "ionisation_energy_eV": null, "electron_affinity_eV": null}, "ground_state": {"method": "r²SCAN", "program": "dft", "energy_above_hull_meV_per_atom": 11, "magnetic_order": "antiferromagnetic"}, "notes_on_the_results": {"notes": ["The slab, or the cell that it's set against, may not have kept the crystal's state of spins and orbitals, since the slab has under a quarter of that cell's gap. So its figures are unreliable, and none is given as a value.", "The remaining notes are on the crystal's structure and ground state.", "Without a U, the gap in r²SCAN of a compound with moments on an open d shell can be several times too narrow."], "on_the_method": {"known_error": "None applies, since it gives no value."}}, "run_times": {"this_property": ["The learned potential PET-OMat, first guess at the structure, which DFT may not use (32 atoms): 9 s on 4 vCPUs (AMD EPYC).", "The learned potential PET-OMat, screening and relaxations of candidate slabs, 4 runs: from 2.4 min (at most 96 atoms, 1 face) to 5.9 min (at most 96 atoms, 7 faces) on 16 vCPUs, summing to 17 min.", "r²SCAN relaxation in a fixed cell, 6 runs (spin-polarised, cell with vacuum): from 52 s (32 atoms, 25 k-points, 5 steps) to 7.6 min (160 atoms, 6 k-points, 6 steps) on 16 vCPUs, summing to 28 min.", "r²SCAN relaxation in a fixed cell (160 atoms, 15 k-points, spin-polarised, cell with vacuum, 8 steps): 15 min on 32 vCPUs (AMD EPYC).", "r²SCAN single point, 10 runs (spin-polarised): from 48 s (32 atoms, 72 k-points) to 11 min (96 atoms, 32 k-points, cell with vacuum) on 16 vCPUs, summing to 44 min.", "r²SCAN single point (160 atoms, 32 k-points, spin-polarised, cell with vacuum): 18 min on 32 vCPUs (Intel Xeon).", "r²SCAN single point (32 atoms, 9 k-points, spin-polarised, cell with vacuum): 66 s on 4 vCPUs (AMD EPYC).", "r²SCAN single point with band energies (160 atoms, 32 k-points, bands at 17 k-points, spin-polarised, cell with vacuum): 31 min on 32 vCPUs (Intel Xeon).", "r²SCAN single point with band energies (32 atoms, 16 k-points, bands at 1 k-point, spin-polarised): 50 s on 4 vCPUs (AMD EPYC).", "r²SCAN single point with band energies, 3 runs (spin-polarised): from 27 s (32 atoms, 50 k-points, bands at 1 k-point) to 15 min (160 atoms, 8 k-points, bands at 17 k-points, cell with vacuum) on 16 vCPUs (AMD EPYC), summing to 25 min.", "HSE06 single point with band energies (32 atoms, 16 k-points, bands at 3 k-points, spin-polarised): 53 s on 32 vCPUs (AMD EPYC).", "HSE06 single point, 2 runs (96 atoms, 6 k-points, spin-polarised, cell with vacuum): 10 to 23 min each on 32 vCPUs.", "HSE06 single point (32 atoms, 9 k-points, spin-polarised, cell with vacuum): 2.2 min on 16 vCPUs (AMD EPYC).", "Together these used 83 vCPU-hours.", "These runs were for 3 cuts of its faces together."]}}